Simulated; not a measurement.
{"series": "Ru(0001) | about 45 O atoms per nm² | another conductor", "what_changes": "that conductor, and with it the match of the lattices", "about": "These values are gathered from the members' own records, and the series may have further members that aren't given here. A pair of members is compared in the methods that have both. The methods disagree on it if two put it in opposite orders, each by more than any stated margin, and it's otherwise too close to tell if one is within that margin. Signs are counted likewise. A percentage is null where the mean size is within the margin. Agreement between methods doesn't show that they're right.", "quantities": [{"quantity": "the specific resistance at 300 K, in fΩ m²", "methods_and_checks": ["Landauer transmission at zero bias between perfect leads, by plane-wave DFT, with every method on one structure. The value is 1/G − (1/G₁ + 1/G₂)/2, where G₁ and G₂ are the ballistic conductances of the two leads alone. A join with foreign atoms is in the lowest form that was found with the conductors' faces free to rearrange, and not as a process would leave it. Leads of one conductor are aligned or twinned, so their clean join has no ordinary grain boundary and little or no resistance, whereas two conductors' has its own. Its values can differ twofold between nearly tied forms, or between repeats. This method missed its lab check. On sharp joins of 27 pairs of elemental metals, the main method differed from the resistances measured in cold, mostly sputtered multilayers by a factor of 1.8 on average, with 16 too high, and several off by over threefold. A magnet counted by a quarter of the sum of its two spins' resistances. Without the 4 pairs that mix most in those samples the mean factor was 1.6. Where two pairs' measurements differ by over 75%, it ordered them rightly 83% of the time. Through a layer of h-BN it was many orders of magnitude under the one measurement, whose transferred sheet may not have been in clean contact. We found no usable measurement for a conducting liner, a residue or a compound's join."], "members": [{"member": "Mo(110)", "note": "It has 45.5 per nm². 14:15 cells of Mo:Ru, with their closest rows 11° apart and strains of up to 1.4%. From the bottom up, the repeat's layers of atoms around the O are 14 Mo / 14 Mo / 13 O / 1 O / 15 O + 6 Mo (over 1.7 Å) / 8 Mo / 15 O / 14 Mo / 15 Ru, with 2.2, 1.3, 0.7, 1.7, 1.5, 1.5, 1.4 and 2.1 Å between their mean heights. The plane there that the fewest bonds between the leads' atoms cross has 4% as many as in the lower crystal, counting a bond as fading from 2.77 to 3.1 Å. r²SCAN's resistance is with spin, and with moments of up to 0.9 μB at or near the join. Without spin the same structure has 7.49 fΩ m² (37% less). PBEsol and LDA lost those moments, which may be an artefact of r²SCAN, so the value without spin is the one to compare across methods. In PBEsol and LDA: some or all of the moments that the run started with faded. The largest moment between the leads is 0.9 μB in r²SCAN, 0.0 μB in PBEsol and 0.0 μB in LDA. Other forms, in r²SCAN: 26.5 (0.01 J/m² higher).", "r²SCAN": 11.8, "PBEsol": 6.45, "LDA": 6.37}, {"member": "Ru(0001)", "note": "It has 45.6 per nm². From the bottom up, the repeat's layers of atoms around the O are 9 Ru / 9 Ru / 7 O (over 0.7 Å) / 3 Ru / 7 O / 4 Ru / 7 O / 5 O + 5 Ru (over 1.6 Å) / 9 Ru / 9 Ru, with 2.1, 1.5, 1.4, 0.9, 1.0, 1.1, 1.6, 2.1 and 2.1 Å between their mean heights. One plane there is crossed by no bond of under 3.04 Å between the leads' atoms. r²SCAN's resistance is with spin, and with moments of up to 0.9 μB at or near the join. Without spin the same structure has 3.33 fΩ m² (40% less). PBEsol and LDA lost those moments, which may be an artefact of r²SCAN, so the value without spin is the one to compare across methods. In PBEsol and LDA: some or all of the moments that the run started with faded. The largest moment between the leads is 0.9 μB in r²SCAN, 0.0 μB in PBEsol and 0.0 μB in LDA. Other forms, in r²SCAN: 4.29 (0.02 J/m² higher) and 4.53 (0.03 J/m² higher).", "r²SCAN": 5.6, "PBEsol": 3.02, "LDA": 3.01}], "agreement": {"margin": 0.02, "all methods": {"on_each_member's_sign": {"agree": 2, "disagree": 0}, "on_each_pair's_order": {"agree": 1, "disagree": 0}}, "PBEsol against r²SCAN": {"on_each_member's_sign": {"agree": 2, "disagree": 0}, "on_each_pair's_order": {"agree": 1, "disagree": 0}, "mean_difference": -3.96, "mean_absolute_difference_as_percent_of_the_mean_size": 45.6, "mean_absolute_difference_in_changes_between_members_as_percent_of_their_mean_size": 44.7}, "LDA against r²SCAN": {"on_each_member's_sign": {"agree": 2, "disagree": 0}, "on_each_pair's_order": {"agree": 1, "disagree": 0}, "mean_difference": -4.01, "mean_absolute_difference_as_percent_of_the_mean_size": 46.1, "mean_absolute_difference_in_changes_between_members_as_percent_of_their_mean_size": 45.8}}}, {"quantity": "the least work of separation that was found, with the foreign atoms free to take either face, in J/m²", "methods_and_checks": ["Plane-wave DFT, at 0 K, with the other methods as single points. A join with foreign atoms is in the lowest form that was found with the conductors' faces free to rearrange, and not as a process would leave it. Leads of one conductor are aligned or twinned, so their clean join has no ordinary grain boundary and little or no resistance, whereas two conductors' has its own. Its values can differ twofold between nearly tied forms, or between repeats. The work of separation is the least that was found for a cut at the join, with the foreign atoms free to take any place on either face, so a fast crack may need more. The leads' atoms only relax after each such move, though that can rebuild a face. None comes from or goes to the bulk on parting, so the faces keep any vacancies of the join. Works of adhesion missed our lab check, on 12 similar pairs, nearly all with Cu. Clean cells at 0 K differed from the measurements, most of which were made hot, by 99% of their size on average (10 too high)."], "members": [{"member": "Mo(110)", "note": "It has 45.5 per nm². 14:15 cells of Mo:Ru, with their closest rows 11° apart and strains of up to 1.4%. From the bottom up, the repeat's layers of atoms around the O are 14 Mo / 14 Mo / 13 O / 1 O / 15 O + 6 Mo (over 1.7 Å) / 8 Mo / 15 O / 14 Mo / 15 Ru, with 2.2, 1.3, 0.7, 1.7, 1.5, 1.5, 1.4 and 2.1 Å between their mean heights. The plane there that the fewest bonds between the leads' atoms cross has 4% as many as in the lower crystal, counting a bond as fading from 2.77 to 3.1 Å. On parting, 2 Mo of the leads moved by over 1 Å (up to 1.5), and the work includes whatever that rebuilding gains.", "r²SCAN": 0.95, "PBEsol": 0.9, "RPBE": 0.16}, {"member": "Ru(0001)", "note": "It has 45.6 per nm². From the bottom up, the repeat's layers of atoms around the O are 9 Ru / 9 Ru / 7 O (over 0.7 Å) / 3 Ru / 7 O / 4 Ru / 7 O / 5 O + 5 Ru (over 1.6 Å) / 9 Ru / 9 Ru, with 2.1, 1.5, 1.4, 0.9, 1.0, 1.1, 1.6, 2.1 and 2.1 Å between their mean heights. One plane there is crossed by no bond of under 3.04 Å between the leads' atoms. On parting, 4 Ru of the leads moved by over 1 Å (up to 1.9), and the work includes whatever that rebuilding gains. A small or negative work, as in RPBE, is unsure, since these methods have no long-range dispersion and only r²SCAN relaxed the gap.", "r²SCAN": 0.72, "PBEsol": 0.51, "RPBE": 0.1}], "agreement": {"margin": 0.05, "all methods": {"on_each_member's_sign": {"agree": 2, "disagree": 0}, "on_each_pair's_order": {"agree": 1, "disagree": 0}}, "PBEsol against r²SCAN": {"on_each_member's_sign": {"agree": 2, "disagree": 0}, "on_each_pair's_order": {"agree": 1, "disagree": 0}, "mean_difference": -0.13, "mean_absolute_difference_as_percent_of_the_mean_size": 15.6, "mean_absolute_difference_in_changes_between_members_as_percent_of_their_mean_size": 69.6}, "RPBE against r²SCAN": {"on_each_member's_sign": {"agree": 2, "disagree": 0}, "on_each_pair's_order": {"agree": 1, "disagree": 0}, "mean_difference": -0.705, "mean_absolute_difference_as_percent_of_the_mean_size": 84.4, "mean_absolute_difference_in_changes_between_members_as_percent_of_their_mean_size": 73.9}}}]}